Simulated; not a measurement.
{"formula": "Ba3Sr3Sb2N2", "space_group": "P6_3/mmc", "property": "phonon spectrum", "method": {"name": "harmonic phonons by finite displacements in r²SCAN+rVV10", "program": "Our DFT code for the forces and phonopy 4.13 for the interpolation, with our own scripts for the force constants and sums", "known_error": "In our tests of r²SCAN, 11 of 136 crystals with a measured structure had an imaginary mode, and in 7 crystals whose lowest mode was at 20i to 73i cm⁻¹, VASP's lay within 9 cm⁻¹ of it."}, "notes": ["The force constants are from frozen waves at 4 distinct wavevectors, on a superlattice that is at least 14 Å across.", "The LO–TO splitting is from Born charges and ε∞ found by perturbation theory in our DFT code with r²SCAN.", "The zone's boundary is listed only where a wave doubles the cell.", "The dispersion's lines are in the reciprocal axes of the conventional cell, and run from Γ up to the wave that doubles the primitive cell. A point with * is interpolated, which is least sure for the lowest branches, and can make a real mode imaginary. At ζ = 0 the longitudinal modes have their shift for that direction.", "A negative frequency is an imaginary one.", "The values leave out spin–orbit coupling.", "The remaining notes are on the crystal's structure and ground state.", "Without spin–orbit coupling, a narrow gap in r²SCAN+rVV10 of a compound of Sb, Te, Hg or Tl can be too wide as well as too narrow."], "caution": "Some of these results are doubtful; see the notes after them.", "values": {"has_imaginary_modes": null, "highest_frequency_cm-1": 420, "optical_frequencies_at_gamma_cm-1": [-7, -7, 27, 37, 37, 43, 50, 50, 56, 59, 64, 64, 65, 65, 72, 72, 74, 74, 79, 79, 82, 82, 82, 85, 86, 86, 94, 94, 96, 96, 106, 109, 109, 110, 114, 114, 122, 138, 143, 143, 143, 143, 144, 194, 195, 235, 242, 242, 296, 296, 330, 330, 359, 370, 370, 392, 420], "frequencies_at_zone_boundary_cm-1": {"A": [21, 21, 21, 21, 34, 34, 39, 39, 39, 39, 50, 50, 61, 61, 67, 67, 67, 67, 72, 72, 77, 77, 77, 77, 85, 85, 85, 85, 95, 95, 95, 95, 97, 97, 113, 113, 113, 113, 122, 122, 140, 140, 143, 143, 143, 143, 195, 195, 265, 265, 265, 265, 354, 354, 354, 354, 354, 354, 407, 407], "M": [24, 33, 39, 42, 51, 52, 52, 57, 58, 61, 61, 62, 65, 70, 72, 72, 74, 76, 78, 78, 80, 81, 82, 84, 86, 88, 89, 89, 91, 95, 96, 98, 99, 100, 101, 101, 107, 118, 124, 125, 125, 126, 136, 139, 157, 163, 178, 183, 247, 252, 254, 304, 321, 329, 331, 332, 356, 365, 405, 413], "L": [26, 26, 46, 46, 50, 50, 55, 55, 56, 56, 61, 61, 65, 65, 73, 73, 77, 77, 80, 80, 82, 82, 85, 85, 88, 88, 88, 88, 92, 92, 94, 94, 101, 101, 102, 102, 109, 109, 124, 124, 126, 126, 138, 138, 160, 160, 180, 180, 270, 270, 276, 276, 290, 290, 346, 346, 384, 384, 394, 394]}, "dispersion_cm-1": {"(ζ, 0, 0)": {"ζ = 0": [-7, -7, 0, 0, 0, 27, 37, 38, 43, 50, 50, 56, 59, 64, 64, 65, 65, 72, 74, 74, 79, 79, 82, 82, 82, 85, 86, 86, 86, 94, 96, 96, 106, 107, 109, 109, 110, 114, 116, 122, 138, 143, 143, 143, 143, 144, 194, 195, 235, 242, 242, 296, 330, 330, 359, 370, 370, 376, 392, 420], "ζ = 1/4*": [18, 26, 28, 34, 36, 43, 47, 47, 54, 54, 59, 60, 60, 61, 68, 69, 70, 73, 73, 74, 78, 81, 83, 84, 84, 84, 87, 87, 90, 91, 93, 97, 99, 105, 108, 109, 115, 116, 119, 119, 133, 133, 140, 141, 149, 155, 188, 190, 242, 247, 249, 300, 325, 326, 343, 349, 363, 372, 404, 415], "ζ = 1/2": [24, 33, 39, 42, 51, 52, 52, 57, 58, 61, 61, 62, 65, 70, 72, 72, 74, 76, 78, 78, 80, 81, 82, 84, 86, 88, 89, 89, 91, 95, 96, 98, 99, 100, 101, 101, 107, 118, 124, 125, 125, 126, 136, 139, 157, 163, 178, 183, 247, 252, 254, 304, 321, 329, 331, 332, 356, 365, 405, 413]}, "(ζ, ζ, 0)": {"ζ = 0": [-7, -7, 0, 0, 0, 27, 37, 38, 43, 50, 50, 56, 59, 64, 64, 65, 65, 72, 74, 74, 79, 79, 82, 82, 82, 85, 86, 86, 86, 94, 96, 96, 106, 107, 109, 109, 110, 114, 116, 122, 138, 143, 143, 143, 143, 144, 194, 195, 235, 242, 242, 296, 330, 330, 359, 370, 370, 376, 392, 420], "ζ = 1/3*": [38, 38, 43, 51, 51, 51, 57, 59, 59, 61, 61, 66, 66, 68, 73, 73, 73, 76, 77, 77, 77, 77, 79, 84, 84, 85, 88, 88, 89, 91, 95, 95, 103, 105, 105, 110, 117, 118, 118, 122, 122, 127, 134, 137, 168, 168, 173, 173, 250, 250, 252, 306, 324, 329, 329, 335, 335, 386, 403, 403], "ζ = 1/2": [24, 33, 39, 42, 51, 52, 52, 57, 58, 61, 61, 62, 65, 70, 72, 72, 74, 76, 78, 78, 80, 81, 82, 84, 86, 88, 89, 89, 91, 95, 96, 98, 99, 100, 101, 101, 107, 118, 124, 125, 125, 126, 136, 139, 157, 163, 178, 183, 247, 252, 254, 304, 321, 329, 331, 332, 356, 365, 405, 413]}, "(0, 0, ζ)": {"ζ = 0": [-7, -7, 0, 0, 0, 27, 37, 37, 43, 50, 50, 56, 64, 64, 65, 65, 70, 72, 72, 74, 74, 79, 79, 82, 82, 82, 86, 86, 94, 94, 96, 96, 97, 106, 109, 109, 110, 114, 114, 122, 138, 143, 143, 143, 143, 144, 195, 195, 242, 242, 296, 296, 330, 330, 350, 359, 370, 370, 392, 420], "ζ = 1/4*": [11, 11, 15, 15, 27, 29, 37, 37, 40, 47, 47, 58, 62, 63, 65, 65, 70, 70, 70, 76, 76, 78, 78, 78, 83, 83, 86, 86, 94, 94, 96, 96, 97, 100, 110, 110, 114, 114, 117, 122, 138, 142, 142, 143, 143, 143, 195, 195, 249, 249, 285, 285, 339, 339, 351, 357, 366, 366, 397, 416], "ζ = 1/2": [21, 21, 21, 21, 34, 34, 39, 39, 39, 39, 50, 50, 61, 61, 67, 67, 67, 67, 72, 72, 77, 77, 77, 77, 85, 85, 85, 85, 95, 95, 95, 95, 97, 97, 113, 113, 113, 113, 122, 122, 140, 140, 143, 143, 143, 143, 195, 195, 265, 265, 265, 265, 354, 354, 354, 354, 354, 354, 407, 407]}}, "density_of_states": {"bin_width_cm-1": 25, "percent_of_modes": [1, 10, 19, 24, 13, 7, 3, 3, 0, 1, 4, 2, 2, 3, 3, 3, 2], "percent_imaginary": "<0.1"}, "mean_frequency_cm-1": null, "zero_point_energy_meV_per_atom": null, "vibrational_entropy_J_per_K_mol_atoms": null, "isochoric_heat_capacity_J_per_K_mol_atoms": null}, "structure": {"cell": {"a": 7.428, "c": 12.553}, "sites": [["Ba", "6h", 0.8277, 0.6554, 0.25], ["Sr", "6g", 0.5, 0, 0], ["Sb", "2a", 0, 0, 0], ["Sb", "2c", "1/3", "2/3", 0.25], ["N", "4f", "1/3", "2/3", 0.6147]], "relaxed_in": "r²SCAN+rVV10", "starting_structure": "a calculated one from the Materials Project"}, "ground_state": {"method": "r²SCAN+rVV10", "program": "our DFT code", "energy_above_hull_meV_per_atom": 12, "magnetic_order": "none"}, "notes_on_the_results": {"notes": ["It isn't settled whether any mode is imaginary. The lowest calculated mode is 7i cm⁻¹ at Γ. That mode's stiffness is within the calculation's noise of zero. It has 73% of its kinetic energy on Sr and 26% on Ba. Sr moves furthest.", "The optical frequencies at Γ are without the shift of the longitudinal modes, which takes none above the highest.", "The sums over the modes don't count as values, since they need every mode to be real, which is in doubt. With every imaginary mode taken as a real one of the same size, the sums over the zone give a mean frequency of 137 cm⁻¹, a zero-point energy of 25.4 meV per atom, and at 298 K an entropy of 42.2 and a heat capacity of 23.7 J/(K·mol of atoms). The lowest gap in the spectrum runs from 195 to 235 cm⁻¹."]}, "run_times": {"this_property": ["Our DFT code, r²SCAN+rVV10 single point, 36 runs: from 14 s (20 atoms, 144 k-points) to 2.5 min (40 atoms, 72 k-points) on 16 vCPUs, summing to 57 min.", "Our DFT code, r²SCAN DFPT permittivity and Born charges with their ground state (20 atoms, 75 k-points, further k-points of its own for the field's response): 2.6 min on 16 vCPUs (AMD EPYC).", "phonopy, phonon spectrum and thermal properties from given force constants (20 atoms): 3 s on 4 vCPUs (AMD EPYC).", "phonopy, phonon density of states from given force constants (20 atoms): 2 s on 4 vCPUs (AMD EPYC).", "phonopy, phonon dispersion from given force constants (20 atoms): 2 s on 4 vCPUs (AMD EPYC).", "Together these used 16 vCPU-hours."]}}